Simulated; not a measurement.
{"film": "amorphous In–Zn oxide (In:Zn = 1:1)", "defect": "one H in an oxygen vacancy", "method": "Plane-wave PAW DFT in VASP 6.6.1, with the potentials In_d, Ga_d_GW, Zn, O and H, at 450 eV, in a periodic amorphous cell of about 72 metal atoms, made self-consistent at the one k-point (¼, ¼, ¼). Each run begins with a rough one in PBEsol, which in a charged cell gives a BRMIX warning, as it starts from neutral atoms. Every run is a single point at a structure that r²SCAN relaxed in our DFT code, in a cell that a learned potential had quenched. A defect's structure is a minimum from a search about one site. It needn't be the lowest there, nor its charge the stable one. The cell has one defect for about 100 O, and a uniform background cancels any charge. Its O are matched to the perfect film's by the least movement, which also names any vacant site, and a distance from the defect is from the nearest of that site and its H. r²SCAN and LAK are meta-GGAs, and HSE06 is a screened hybrid. A shift is a core electron's binding energy, as XPS sees it, less its element's mean in the perfect cell. An initial-state shift has no hole, and is that of the depth of r²SCAN's 1s level, for the metals too. A shift with the hole comes from the cost in total energy of taking an electron from one atom's O 1s, In 3d, Ga 2p or Zn 2p shell and out of the cell, while the valence electrons relax, without spin, and the atoms and the other core electrons are held. That cost less the 1s level's depth is set against its mean over eight O, or two atoms of that metal, drawn at random from the perfect cell, and the difference is added to the initial-state shift. A defect's cell is aligned with the perfect one on the levels of the half of the atoms that lie furthest from the defect. The atoms described are any hydroxyl's O, the nearest metal to any H on metal and, where electrons are trapped, the nearby metal or pair of metals whose spheres gain most s electrons in r²SCAN. Beside an H, those must also match the metals that hold the electrons in our DFT code. If that leaves no O or no metal, the most changed one is added, which is that within 4 Å whose 1s level the defect moves most, up or down. In, Ga and Zn count as bonded to O within 2.65, 2.35 and 2.5 Å, and to H within 2.45, 2.2 and 2.25, and H to O within 1.3.", "film's_making": "The film is modelled by 7 cubic, periodic and stoichiometric cells of 162 atoms, with no surface and no hydrogen of their own. A learned potential cooled each from a melt, at 10 K/ps from 1,900 to 700 K, at no pressure. 5 more of this film's cells were dropped for beginning to crystallise. r²SCAN relaxed the cells to zero pressure, though a cube keeps a shear stress of about 1 GPa, and aged them: it put a vacancy (neutral, and +2) or a proton at each O, or a hydride beside each metal atom, relaxed, undid that and relaxed again, and kept any form that was over 0.04 eV lower with no O–O or metal–metal bond. A wider search can still find lower ones. A sputtered or ALD film isn't made so, and its structure may differ.", "known_errors": "An initial-state shift can have the wrong sign beside a defect: in our first 450 or so defects, r²SCAN's hole added 0.4 to 1.0 eV at a hydroxyl, and took 0.3 to 1.0 eV from a metal with trapped electrons, 0.2 ± 0.1 from a hydride's metal and 0.1 ± 0.2 from an O beside a vacancy. Beside a charged defect that was alone, with no free carriers, the shifts would be roughly 0.2 eV higher for each positive charge and lower for each negative one, which can be 100% of them, and that isn't added. The few drawn atoms leave the zero of the shifts with a hole unsure by about 0.04 eV, or 8% of a shift of 0.5 eV. In five defects' cells, a cutoff of 600 eV or four k-points moved r²SCAN's shifts by at most 0.01 eV, or 2% of their mean size. Between gases, such shifts were within about 5% of those of PySCF with all electrons, though each metal had only two or three gases. No larger cell was tried, and no second code has repeated a film.", "lab_check": "Against hydroxyls' measured O 1s shifts in eight crystalline hydroxides and oxyhydroxides, r²SCAN's were 14% (0.16 eV) off on average, mostly too small, which passes our bar of 25%. LAK's and HSE06's were 12% off. In amorphous InGaZnO₄, ZnGa₂O₄ and ZnAl₂O₄, seven separations of O 1s from a metal's line, less the same in that metal's own oxide, were 92% (0.23 eV) off in r²SCAN, which misses that bar, though the sources themselves scatter by 0.1 to 0.3 eV. The shifts of metal–metal bonds in GaSe and InSe had the right sign and were 33% too small, but are too few for a test. No shift at a vacancy or a hydride was checked.", "series": "XPS shifts: single H atoms in oxygen vacancies in amorphous In–Zn oxide (In:Zn = 1:1)", "cell": {"name": "cell 6, site 148", "atoms_with_no_defect": "In36 Zn36 O90", "side_Å": 12.78, "film's_density_g/cm³": 6.32}, "charge": "+1", "hydrogen_is": "H on metal", "metals_about_the_vacant_site_in_the_perfect_film": "In2Zn2", "atoms_within_4_Å_of_the_defect_or_described_below,_by_their_numbers_in_this_cell,_xyz_in_Å": "the vacant site: 0.02 -0.18 0.45; H 161: 0.00 0.00 0.00; Zn 40: -1.57 0.56 -0.39; In 5: 1.57 1.17 0.34; In 32: 0.31 -1.96 -0.76; Zn 43: -0.02 -1.05 2.59; O 98: 1.26 0.55 2.37; O 105: -0.16 -2.51 1.33; O 80: 2.45 -1.47 -0.61; O 156: -1.59 1.20 -2.14; O 73: 1.56 1.84 -1.68; O 85: -1.63 2.32 0.80; O 107: -2.92 -0.37 0.66; O 78: 0.50 -1.18 -2.68; Zn 39: -2.15 -2.23 0.99; O 130: -1.83 -2.30 -0.98; O 114: -1.46 0.16 3.27; In 9: 0.42 0.91 -3.17; Zn 69: -0.04 1.49 3.60; O 153: 1.37 3.19 0.82; In 3: -2.94 1.19 2.07; O 133: 3.64 1.18 -0.05", "atoms": [{"line": "O 1s of atom 105", "is": "the most changed O within 4 Å", "neighbours_(and_how_many_O_each_metal_has)": "Zn at 1.93 Å (4 O), Zn at 2.04 Å (4 O), In at 2.20 Å (5 O), In at 2.43 Å (6 O)", "from_the_defect_Å": 2.5, "in_the_perfect_film": "Zn at 2.00 Å (4 O), Zn at 2.06 Å (4 O), In at 2.24 Å (6 O), In at 2.29 Å (6 O)", "moved_from_there_Å": 0.22, "initial-state_shift_in_r²SCAN_eV": 0.36, "of_which_the_change_from_the_perfect_film_eV": 0.38, "shift_with_the_hole_eV": {"r²SCAN": 0.23, "LAK": 0.27, "HSE06": 0.23}}, {"line": "Zn 2p of atom 40", "is": "the nearest metal to an H on metal", "neighbours": "O at 1.87, 1.95 and 2.12 Å; H at 1.71 Å; nearest metal In at 2.88 Å", "from_the_defect_Å": 1.71, "in_the_perfect_film": "O at 1.87, 1.95, 1.97 and 2.19 Å; nearest metal In at 2.86 Å", "moved_from_there_Å": 0.06, "initial-state_shift_in_r²SCAN_eV": 0.81, "of_which_the_change_from_the_perfect_film_eV": 0.67, "shift_with_the_hole_eV": {"r²SCAN": 0.41, "LAK": 0.37, "HSE06": 0.39}}], "other_atoms_within_4_Å": {"columns": "the atom (and its neighbours), its distance from the defect in Å, its initial-state shift in r²SCAN, and the change in that from the perfect film, in eV", "rows": ["In 5 (4 O and 1 H, was 5 O) 1.99 0.21 0.45", "In 32 (5 O and 1 H, was 6 O) 2.13 -0.02 0.38", "Zn 43 (4 O) 2.32 0.35 -0.05", "O 98 (InZn3, was In2Zn2) 2.40 0.25 0.34", "O 80 (In3Zn) 2.92 -0.19 0.15", "O 156 (In2Zn) 2.92 -0.16 -0.01", "O 73 (In3) 2.94 -0.38 0.08", "O 85 (In3Zn) 2.94 0.06 0.09", "O 107 (In2Zn2) 2.96 -0.20 0.09", "O 78 (In2Zn2) 2.97 -0.13 0.07", "Zn 39 (4 O) 3.05 0.15 -0.09", "O 130 (In2Zn2) 3.10 -0.01 0.06", "O 114 (InZn3) 3.21 0.26 -0.08", "In 9 (6 O) 3.33 -0.42 -0.01", "Zn 69 (4 O) 3.57 0.02 0.04", "O 153 (In2Zn) 3.57 -0.19 0.16", "In 3 (6 O) 3.64 -0.30 -0.02", "O 133 (In4) 3.83 -0.16 0.02"]}, "initial-state_shifts_in_r²SCAN_of_the_cell's_89_O": {"mean_change_from_the_perfect_film_of_the_12_within_4_Å_eV": 0.11, "greatest_eV": {"here": 0.59, "at_the_same_sites_in_the_perfect_film": 0.5}, "number_over_+0.8_eV": {"here": 0, "at_the_same_sites_in_the_perfect_film": 0}}, "rough_addition_to_the_shifts_beside_the_defect_if_it_were_alone,_with_no_background_or_free_carriers,_as_a_point_charge_in_the_film's_calculated_static_permittivity_eV": 0.18, "mean_seconds_for_one_hole_on_16_vCPUs,_with_the_last_two_starting_from_r²SCAN's_orbitals": {"the start in PBEsol": 245, "r²SCAN": 396, "LAK": 506, "HSE06": 2255}, "run_times": ["r²SCAN ground state, with core levels and field gradients, in VASP, 2 runs (162 atoms): 517 to 786 s each on 16 vCPUs (Intel Xeon).", "single points with a core hole in r²SCAN, then LAK, then HSE06, in VASP, 2 runs (162 atoms): 3,120 to 3,689 s each on 16 vCPUs (AMD EPYC, Intel Xeon).", "LAK ground state, with core levels and field gradients, in VASP (162 atoms): 814 s on 16 vCPUs (AMD EPYC).", "HSE06 ground state, with core levels and field gradients, in VASP (162 atoms): 3,739 s on 16 vCPUs (AMD EPYC)."]}